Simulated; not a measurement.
{"formula": "CuScSnTe2Se", "space_group": "Cmcm", "property": "electric field gradients and quadrupole couplings", "method": {"name": "r²SCAN", "program": "dft", "known_error": "In our tests on 74 crystals, 83 quadrupole couplings of various elements lay typically 10% from the measured ones, and within 25% four times in five, though small ones can be far off."}, "notes": ["The gradients are for atoms at rest. Vzz is the tensor's principal value of largest size. A coupling is the size of eQVzz/h, for the isotope's tabulated quadrupole moment Q (Stone, IAEA, INDC(NDS)-0833, 2021).", "Spin–orbit coupling is left out, which can move the gradients at and beside Sn and Te. In our tests it moved some heavy elements' by next to nothing, and Bi's in Bi₂Se₃ by over half.", "The remaining notes are on the crystal's structure and ground state.", "r²SCAN puts Cu's and Ag's filled d levels too high, so such a compound's gap is typically 0.6 to 1.1 eV too narrow, and can close.", "With spin–orbit coupling a gap in r²SCAN is usually too narrow, so it needn't be nearer the real one than the gap without."], "values": {"sites": {"Cu": {"Vzz_1e21_V_per_m2": -0.77, "asymmetry": 0.65, "Vzz_axis": "along a", "isotope": "63Cu", "quadrupole_coupling_size_MHz": 4.1, "highest_NQR_line_MHz": 2.19}, "Sc": {"Vzz_1e21_V_per_m2": -1.15, "asymmetry": 0.05, "isotope": "45Sc", "quadrupole_coupling_size_MHz": 6.11, "highest_NQR_line_MHz": 1.31}, "Sn": {"Vzz_1e21_V_per_m2": 4.13, "asymmetry": 0.04}, "Te": {"Vzz_1e21_V_per_m2": -7.19, "asymmetry": 0.76}, "Se": {"Vzz_1e21_V_per_m2": -10.8, "asymmetry": 0.41}}}, "structure": {"cell": {"a": 4.125, "b": 14.147, "c": 10.214}, "sites": [["Cu", "4c", 0, 0.4777, 0.25], ["Sc", "4a", 0, 0, 0], ["Sn", "4c", 0, 0.7357, 0.25], ["Te", "8f", 0, 0.3573, 0.0584], ["Se", "4c", 0, 0.0728, 0.25]], "relaxed_in": "r²SCAN", "starting_structure": "a calculated one from the Open Quantum Materials Database"}, "ground_state": {"method": "r²SCAN", "program": "dft", "energy_above_hull_meV_per_atom": 103, "magnetic_order": "none"}, "notes_on_the_results": {"notes": ["By Löwdin's projections, Cu's d orbitals hold 9.80 electrons, and dxy + dx²−y² − (dxz + dyz)/2 − dz² is −0.01, with z along the axis of Vzz. These counts move charge from anions to cations, so they compare only between sites with like neighbours, and to about 0.03 electron. A positive imbalance makes Vzz more positive, but uneven p orbitals, which aren't counted, often outweigh it."]}, "run_times": {"this_property": ["r²SCAN single point with electric field gradients (12 atoms, 144 k-points): 28 s on 4 vCPUs (AMD EPYC).", "r²SCAN single point (12 atoms, 144 k-points): 35 s on 4 vCPUs (AMD EPYC).", "Together these used 4.2 vCPU-minutes."]}}